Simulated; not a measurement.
{"material": "amorphous SiO₂/largely crystalline HfO₂ with an oxide layer of 50% Ba and 50% Th", "family": "dipole layers between amorphous silica and largely crystalline hafnia", "design": {"dopant": "Ba", "codopant": "Th", "share": 50}, "added_cations_1e14_per_cm2": {"Ba": 3.63, "Th": 3.63}, "method": "Learned potentials made this structure. NEP89 quenched the two films, and PET-MAD relaxed them, and then, with every mass set to 25 u, melted the middle of the stack at 5000 K, held it at 3200 K for 4.5 ps, cooled it to 1400 K in 9 ps and then to 100 K, and relaxed it. r²SCAN at 500 eV (PAW, Γ point, dipole correction) then relaxed it for up to 12 steps, towards 0.12 eV/Å. Atoms tagged 0 stayed where the potentials put them, and those tagged 2 moved as one body. The undoped stacks' and crystalline oxides' values were calculated beforehand in the DFT code, with the same PAW files. A threshold shift is the vacuum step of a blank, which is the same stack with a layer of HfO₂, less this stack's.", "check_against_measurements": "This method missed its check: for six elements, differences between mean shifts were 0.32 V off, where 0.25 was allowed and predicting no change gives 0.44. That supports a large change's direction, and not its size. The other quantities are unchecked. No measured shift was compared for Ba. No measured shift was compared for Th.", "limits": "There is no silicon channel, gate metal or fixed charge, and the layer was put at the interface by hand. The potentials have no explicit long-range electrostatics. PET-MAD's energies favour large dipoles more than r²SCAN's do, so it probably exaggerates differences between layers. The slab's free faces can set its gap. The melt's height is fixed by an assumed volume for each oxide, which the added thickness mostly repeats.", "note": "This is one small glass. Its step scatters from glass to glass by 0.6 to 1.2 V, depending on the layer, so only the mean of many is a prediction. A state's shares are as the DFT code divides it among the atoms, and another division would give other shares.", "zero_of_the_shifts": "The blank only adds HfO₂ to HfO₂, which should shift nothing, yet its vacuum step lies 0.26 ± 0.05 V from that of the stack with no layer, for an unknown cause. So the zero of these shifts is unsure by about that much, and those from the blank were mostly more negative than the measured ones.", "threshold_shift_of_all_cells_V": {"mean": -1.018, "standard_error": 0.074, "cells": 128, "mean_from_the_stack_with_no_layer": -0.753}, "r2SCAN": {"vacuum_step_hafnia_less_silica_eV": 0.184, "slab_gap_eV": 3.66, "highest_filled_state_shares": {"O": 0.95, "Si": 0.0, "Hf": 0.05, "Ba": 0.0, "Th": 0.0}, "lowest_empty_state_shares": {"O": 0.44, "Si": 0.01, "Hf": 0.21, "Ba": 0.01, "Th": 0.33}, "threshold_shift_V": -1.806, "largest_force_left_eV_per_angstrom": 0.098, "dopants": {"Ba": {"effective_coordination_number": 6.07, "oxygen_bond_angstrom": 2.769, "share_of_its_oxygens_on_Si": 0.5, "share_of_its_oxygens_on_Hf": 0.57}, "Th": {"effective_coordination_number": 5.5, "oxygen_bond_angstrom": 2.329, "share_of_its_oxygens_on_Si": 0.52, "share_of_its_oxygens_on_Hf": 0.61}}, "Si_O_Si_bridges": 40, "oxygens_on_one_Si": 17, "O_O_bonds": 0}, "structure_from_the_learned_potentials": {"cell_angstrom": [10.5, 10.5, 29.0], "elements": "O Si O Si O O O Si Si Si Si O O O O O O O Si O O O O O O O O Si Si O O O Si Si Si Si O O O O O Si O Si Si O O Si O O O Si Si Si O O Si O O O O O O O O O O Si Si O O Si O O O O Hf O Hf O Hf O O O O O O O Hf O O O O Hf O Hf Hf Hf Hf Hf O O O O O O O O Hf Hf O O O O O O O O Hf Hf O O Hf O Hf O O Hf O Hf O Hf O O Hf O Hf O Hf Hf O Hf O O O O O Ba O O O Ba O O O Th O Th Th Ba O Ba Th O", "tags": "11100011011101111000110011011101001011001111000111100000000100000100000112211211111112122112122122112222121111211122211212222222211211212212112211111111111111111111", "positions_angstrom": [[8.175, 3.966, 11.054], [4.8, 7.518, 16.368], [6.764, 2.171, 9.975], [8.991, 2.382, 6.12], [5.299, 9.043, 7.019], [9.316, 6.219, 5.034], [5.161, 6.538, 15.175], [8.024, 9.56, 13.397], [4.609, 7.704, 7.602], [2.005, 3.302, 11.016], [9.573, 4.288, 16.429], [2.129, 10.441, 10.228], [9.418, 9.768, 7.382], [7.708, 2.022, 12.632], [6.912, 5.643, 9.369], [2.636, 4.347, 12.126], [4.332, 5.2, 9.29], [3.86, 3.095, 7.907], [1.38, 1.75, 6.479], [6.755, 5.609, 5.026], [1.822, 1.872, 12.172], [4.895, 7.651, 9.216], [10.026, 8.776, 5.033], [5.055, 3.831, 5.768], [0.536, 7.62, 13.54], [8.88, 0.738, 9.614], [8.08, 2.36, 7.474], [5.474, 6.178, 9.85], [9.654, 4.52, 10.942], [8.153, 9.781, 11.723], [10.437, 7.407, 7.232], [5.703, 3.524, 12.124], [5.292, 5.45, 5.7], [2.692, 6.386, 6.051], [2.74, 1.051, 9.191], [8.342, 5.941, 8.66], [5.447, 6.446, 11.422], [9.609, 5.463, 9.559], [0.071, 2.704, 6.392], [8.96, 0.892, 5.416], [1.998, 4.382, 9.584], [1.652, 0.315, 11.76], [0.302, 3.389, 10.962], [9.377, 10.116, 10.688], [9.948, 10.167, 5.883], [8.339, 5.241, 7.219], [8.464, 3.611, 5.201], [7.635, 1.44, 8.803], [6.59, 10.139, 13.944], [0.059, 0.006, 11.699], [4.083, 8.963, 15.904], [4.161, 2.634, 6.385], [5.199, 0.071, 7.534], [8.218, 5.172, 5.6], [0.951, 0.298, 5.881], [2.693, 2.35, 5.714], [10.4, 7.28, 5.601], [2.547, 5.174, 7.144], [3.906, 0.121, 8.512], [10.023, 8.859, 9.755], [8.208, 7.57, 8.501], [5.4, 6.366, 7.067], [3.919, 6.022, 5.017], [6.625, 0.3, 8.242], [1.715, 1.569, 8.042], [3.077, 2.278, 10.177], [4.995, 1.237, 6.408], [9.597, 8.398, 8.231], [3.162, 4.442, 8.472], [3.12, 7.67, 6.945], [1.366, 6.71, 5.199], [7.015, 2.906, 11.426], [5.198, 2.619, 20.329], [1.655, 9.683, 23.979], [1.656, 6.185, 23.983], [2.494, 9.856, 12.746], [6.092, 4.356, 19.632], [1.653, 2.682, 23.979], [9.88, 9.689, 16.244], [2.269, 7.193, 19.534], [4.427, 0.803, 19.745], [6.259, 8.083, 17.032], [4.114, 6.893, 17.728], [5.313, 6.211, 20.253], [5.326, 4.185, 17.875], [4.06, 4.435, 21.97], [10.441, 6.096, 20.187], [9.309, 4.44, 21.968], [2.805, 7.934, 23.555], [8.909, 8.238, 18.798], [8.156, 10.479, 16.951], [9.313, 7.933, 21.97], [5.466, 1.145, 18.052], [2.802, 0.933, 23.552], [6.58, 0.936, 22.166], [2.19, 8.338, 14.236], [0.219, 9.683, 22.45], [5.47, 6.184, 22.454], [4.136, 7.826, 19.762], [0.26, 8.082, 19.611], [9.306, 0.939, 21.967], [1.335, 4.435, 22.165], [9.346, 9.687, 23.918], [9.344, 2.687, 23.919], [2.381, 6.914, 15.655], [9.348, 6.185, 23.925], [0.526, 0.905, 17.358], [9.212, 10.094, 14.366], [2.38, 10.217, 17.233], [9.284, 4.411, 19.875], [6.584, 4.436, 22.164], [2.407, 3.704, 17.61], [7.746, 3.173, 19.821], [0.182, 9.82, 20.37], [4.056, 0.934, 21.969], [6.907, 6.184, 23.982], [4.097, 9.686, 23.927], [3.373, 1.211, 16.272], [7.462, 2.965, 14.349], [8.051, 0.935, 23.551], [1.353, 9.812, 15.453], [4.097, 6.182, 23.923], [8.056, 7.934, 23.554], [1.34, 7.934, 22.163], [2.802, 4.432, 23.553], [6.903, 2.687, 23.98], [6.587, 7.933, 22.165], [5.466, 2.686, 22.453], [6.906, 9.683, 23.98], [4.366, 2.973, 16.653], [7.774, 5.625, 19.056], [5.468, 9.684, 22.454], [0.155, 2.827, 20.21], [2.61, 1.216, 19.002], [0.217, 2.685, 22.45], [0.91, 8.609, 17.717], [8.054, 4.435, 23.553], [1.331, 0.934, 22.163], [1.133, 2.408, 18.532], [0.219, 6.186, 22.454], [3.65, 9.476, 18.612], [7.931, 7.061, 17.606], [4.062, 7.94, 21.972], [4.093, 2.684, 23.922], [9.967, 5.549, 12.145], [7.298, 4.83, 13.959], [5.391, 9.606, 20.348], [5.062, 9.03, 11.879], [0.344, 5.006, 15.712], [9.178, 7.822, 16.113], [9.146, 3.026, 15.481], [8.21, 0.448, 19.726], [3.404, 7.275, 12.983], [3.756, 3.943, 15.068], [8.392, 5.388, 16.452], [6.052, 10.483, 16.225], [10.074, 3.888, 17.931], [1.965, 6.037, 17.45], [9.197, 6.398, 14.134], [1.58, 6.737, 11.134], [7.859, 7.944, 13.428], [1.525, 2.614, 14.562], [4.647, 5.238, 13.316], [6.018, 2.262, 15.531]]}, "structure_after_r2SCAN": {"cell_angstrom": [10.5, 10.5, 29.0], "elements": "O Si O Si O O O Si Si Si Si O O O O O O O Si O O O O O O O O Si Si O O O Si Si Si Si O O O O O Si O Si Si O O Si O O O Si Si Si O O Si O O O O O O O O O O Si Si O O Si O O O O Hf O Hf O Hf O O O O O O O Hf O O O O Hf O Hf Hf Hf Hf Hf O O O O O O O O Hf Hf O O O O O O O O Hf Hf O O Hf O Hf O O Hf O Hf O Hf O O Hf O Hf O Hf Hf O Hf O O O O O Ba O O O Ba O O O Th O Th Th Ba O Ba Th O", "tags": "11100011011101111000110011011101001011001111000111100000000100000100000112211211111112122112122122112222121111211122211212222222211211212212112211111111111111111111", "positions_angstrom": [[8.12, 3.892, 10.901], [4.573, 7.441, 16.157], [6.659, 2.174, 9.874], [8.991, 2.382, 6.12], [5.299, 9.043, 7.019], [9.316, 6.219, 5.034], [5.014, 6.454, 14.996], [7.857, 9.504, 13.221], [4.609, 7.704, 7.602], [1.942, 3.239, 10.94], [9.342, 4.21, 16.221], [2.057, 10.424, 10.167], [9.418, 9.768, 7.382], [7.621, 1.97, 12.492], [6.899, 5.654, 9.347], [2.51, 4.321, 12.036], [4.316, 5.202, 9.286], [3.86, 3.095, 7.907], [1.38, 1.75, 6.479], [6.755, 5.609, 5.026], [1.777, 1.843, 12.094], [4.886, 7.643, 9.207], [10.026, 8.776, 5.033], [5.055, 3.831, 5.768], [0.34, 7.594, 13.299], [8.877, 0.782, 9.569], [8.08, 2.36, 7.474], [5.465, 6.172, 9.847], [9.621, 4.389, 10.859], [8.053, 9.778, 11.572], [10.437, 7.407, 7.232], [5.615, 3.483, 12.026], [5.292, 5.45, 5.7], [2.692, 6.386, 6.051], [2.73, 1.031, 9.181], [8.342, 5.941, 8.66], [5.417, 6.415, 11.41], [9.606, 5.452, 9.546], [0.071, 2.704, 6.392], [8.96, 0.892, 5.416], [1.967, 4.338, 9.527], [1.582, 0.287, 11.701], [0.243, 3.237, 10.769], [9.328, 10.142, 10.639], [9.948, 10.167, 5.883], [8.339, 5.241, 7.219], [8.464, 3.611, 5.201], [7.614, 1.453, 8.781], [6.425, 10.109, 13.753], [-0.016, 0.031, 11.671], [3.84, 8.835, 15.61], [4.161, 2.634, 6.385], [5.199, 0.071, 7.534], [8.218, 5.172, 5.6], [0.951, 0.298, 5.881], [2.693, 2.35, 5.714], [10.4, 7.28, 5.601], [2.547, 5.174, 7.144], [3.906, 0.121, 8.512], [10.013, 8.875, 9.739], [8.208, 7.57, 8.501], [5.4, 6.366, 7.067], [3.919, 6.022, 5.017], [6.625, 0.3, 8.242], [1.715, 1.569, 8.042], [3.084, 2.256, 10.151], [4.995, 1.237, 6.408], [9.597, 8.398, 8.231], [3.162, 4.442, 8.472], [3.12, 7.67, 6.945], [1.366, 6.71, 5.199], [6.926, 2.885, 11.322], [4.901, 2.535, 20.055], [1.329, 9.588, 23.695], [1.33, 6.091, 23.699], [2.41, 9.815, 12.668], [5.818, 4.269, 19.38], [1.328, 2.588, 23.695], [9.62, 9.594, 16.082], [2.006, 7.109, 19.26], [4.144, 0.712, 19.49], [5.989, 8.047, 16.852], [3.868, 6.794, 17.488], [5.013, 6.117, 19.986], [5.076, 4.128, 17.617], [3.734, 4.341, 21.686], [10.163, 6.0, 19.913], [8.984, 4.346, 21.684], [2.48, 7.839, 23.271], [8.659, 8.148, 18.52], [7.87, 10.392, 16.708], [8.988, 7.838, 21.686], [5.19, 1.1, 17.808], [2.477, 0.839, 23.268], [6.255, 0.841, 21.882], [1.988, 8.261, 14.078], [-0.106, 9.589, 22.166], [5.145, 6.09, 22.17], [3.873, 7.743, 19.498], [0.006, 7.988, 19.36], [8.981, 0.845, 21.683], [1.009, 4.341, 21.881], [9.021, 9.593, 23.634], [9.019, 2.593, 23.635], [2.137, 6.771, 15.417], [9.022, 6.09, 23.641], [0.239, 0.829, 17.122], [9.046, 10.01, 14.181], [2.094, 10.151, 17.013], [8.994, 4.33, 19.61], [6.259, 4.342, 21.88], [2.16, 3.554, 17.392], [7.47, 3.074, 19.504], [-0.101, 9.734, 20.086], [3.731, 0.84, 21.685], [6.582, 6.09, 23.698], [3.772, 9.591, 23.643], [3.133, 1.094, 16.027], [7.256, 2.898, 14.193], [7.726, 0.841, 23.267], [1.094, 9.729, 15.24], [3.772, 6.088, 23.639], [7.731, 7.84, 23.27], [1.014, 7.84, 21.879], [2.477, 4.338, 23.269], [6.578, 2.592, 23.696], [6.262, 7.839, 21.881], [5.141, 2.592, 22.169], [6.58, 9.589, 23.696], [4.119, 2.866, 16.452], [7.482, 5.562, 18.852], [5.142, 9.589, 22.17], [-0.157, 2.717, 19.965], [2.322, 1.099, 18.763], [-0.108, 2.591, 22.166], [0.626, 8.536, 17.465], [7.729, 4.341, 23.269], [1.006, 0.84, 21.879], [0.847, 2.299, 18.323], [-0.106, 6.091, 22.17], [3.393, 9.386, 18.329], [7.644, 6.977, 17.382], [3.736, 7.846, 21.688], [3.768, 2.59, 23.638], [9.959, 5.315, 12.124], [7.208, 4.758, 13.805], [5.113, 9.513, 20.068], [4.918, 8.952, 11.845], [0.093, 4.934, 15.477], [8.884, 7.73, 15.876], [8.928, 2.91, 15.328], [7.901, 0.386, 19.441], [3.212, 7.201, 12.801], [3.502, 3.862, 14.897], [8.16, 5.292, 16.284], [5.763, 10.414, 15.993], [9.881, 3.837, 17.713], [1.754, 5.885, 17.228], [9.001, 6.347, 13.946], [1.406, 6.708, 11.012], [7.649, 7.898, 13.187], [1.247, 2.521, 14.46], [4.415, 5.18, 13.19], [5.767, 2.191, 15.314]]}, "run_times": ["melt and quench of 2 cells with the learned potential PET-MAD, 64 runs (164 atoms): 2,105 to 6,146 s each on 4 vCPUs (AMD EPYC, Intel Xeon).", "r²SCAN relaxation, 128 runs (164 atoms): 163 to 2,644 s each on 16 vCPUs (AMD EPYC, Intel Xeon).", "HSE06 single point, 4 runs (164 atoms): 470 to 730 s each on 16 vCPUs (AMD EPYC, Intel Xeon)."]}